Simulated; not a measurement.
{"material": "amorphous SiO₂/largely crystalline HfO₂ with an oxide layer of 50% Mo and 50% Ta", "family": "dipole layers between amorphous silica and largely crystalline hafnia", "design": {"dopant": "Mo", "codopant": "Ta", "share": 50}, "added_cations_1e14_per_cm2": {"Mo": 3.63, "Ta": 3.63}, "method": "Learned potentials made this structure. NEP89 quenched the two films, and PET-MAD relaxed them, and then, with every mass set to 25 u, melted the middle of the stack at 5000 K, held it at 3200 K for 4.5 ps, cooled it to 1400 K in 9 ps and then to 100 K, and relaxed it. r²SCAN at 500 eV (PAW, Γ point, dipole correction) then relaxed it for up to 12 steps, towards 0.12 eV/Å. Atoms tagged 0 stayed where the potentials put them, and those tagged 2 moved as one body. The undoped stacks' and crystalline oxides' values were calculated beforehand in the DFT code, with the same PAW files. A threshold shift is the vacuum step of a blank, which is the same stack with a layer of HfO₂, less this stack's.", "check_against_measurements": "This method missed its check: for six elements, differences between mean shifts were 0.32 V off, where 0.25 was allowed and predicting no change gives 0.44. That supports a large change's direction, and not its size. The other quantities are unchecked. No measured shift was compared for Mo.", "limits": "There is no silicon channel, gate metal or fixed charge, and the layer was put at the interface by hand. The potentials have no explicit long-range electrostatics. PET-MAD's energies favour large dipoles more than r²SCAN's do, so it probably exaggerates differences between layers. The slab's free faces can set its gap. The melt's height is fixed by an assumed volume for each oxide, which the added thickness mostly repeats.", "note": "This is one small glass. Its step scatters from glass to glass by 0.6 to 1.2 V, depending on the layer, so only the mean of many is a prediction. A state's shares are as the DFT code divides it among the atoms, and another division would give other shares.", "zero_of_the_shifts": "The blank only adds HfO₂ to HfO₂, which should shift nothing, yet its vacuum step lies 0.26 ± 0.05 V from that of the stack with no layer, for an unknown cause. So the zero of these shifts is unsure by about that much, and those from the blank were mostly more negative than the measured ones.", "threshold_shift_of_all_cells_V": {"mean": -0.344, "standard_error": 0.074, "cells": 125, "mean_from_the_stack_with_no_layer": -0.078}, "r2SCAN": {"vacuum_step_hafnia_less_silica_eV": -1.775, "slab_gap_eV": 2.505, "highest_filled_state_shares": {"O": 0.95, "Si": 0.03, "Hf": 0.0, "Mo": 0.02, "Ta": 0.0}, "lowest_empty_state_shares": {"O": 0.39, "Si": 0.0, "Hf": 0.03, "Mo": 0.56, "Ta": 0.02}, "threshold_shift_V": 0.799, "largest_force_left_eV_per_angstrom": 0.113, "dopants": {"Mo": {"effective_coordination_number": 4.3, "oxygen_bond_angstrom": 1.82, "share_of_its_oxygens_on_Si": 0.22, "share_of_its_oxygens_on_Hf": 0.28}, "Ta": {"effective_coordination_number": 4.62, "oxygen_bond_angstrom": 1.915, "share_of_its_oxygens_on_Si": 0.24, "share_of_its_oxygens_on_Hf": 0.29}}, "Si_O_Si_bridges": 44, "oxygens_on_one_Si": 8, "O_O_bonds": 0}, "structure_from_the_learned_potentials": {"cell_angstrom": [10.5, 10.5, 30.0], "elements": "O O O O O O Si O Si Si Si O O O O O Si Si Si O O O O O O Si Si Si O O O Si O O O O Si O O O O Si O O O O Si Si O O Si Si O O Si O O O O O Si Si Si Si O O O Si O O O Si O O Hf O O Hf O Hf O O O Hf O Hf O O O O Hf O Hf Hf Hf Hf O O O O O O Hf O O O Hf O Hf O O O O Hf O O Hf Hf O O O Hf O O Hf O Hf O O O Hf Hf O O O Hf Hf O O O O Hf O O Mo Ta O O O Ta O O O Ta O O Mo O Mo O O O O Mo Ta O O O O O O O O O", "tags": "101110011011010001010010011000100001011110010000100011110011111001010101211122122221221112212111211211222111121122221212211221122111221221112221111111111111111111111111111111", "positions_angstrom": [[7.874, 2.662, 9.612], [5.072, 6.774, 6.32], [6.225, 5.25, 9.023], [8.122, 4.398, 11.602], [1.494, 8.974, 12.125], [7.881, 7.636, 5.982], [1.552, 8.604, 6.325], [2.224, 6.738, 16.658], [4.629, 5.516, 9.396], [4.148, 9.952, 6.157], [8.09, 0.136, 11.499], [4.972, 7.041, 9.94], [2.979, 3.093, 6.227], [3.323, 2.746, 12.038], [3.766, 5.393, 8.049], [9.77, 1.144, 8.414], [4.413, 2.364, 6.458], [4.373, 4.765, 14.673], [8.202, 1.289, 8.818], [4.0, 4.63, 10.555], [1.189, 4.68, 7.809], [5.832, 3.13, 6.15], [1.422, 0.992, 11.662], [2.469, 7.542, 7.189], [9.342, 5.638, 5.261], [1.06, 5.935, 11.449], [3.032, 1.206, 11.65], [9.357, 4.074, 5.708], [6.7, 7.83, 8.174], [0.802, 9.751, 7.188], [1.284, 6.178, 9.847], [0.252, 5.694, 8.67], [4.373, 0.968, 5.61], [9.897, 6.681, 7.669], [2.63, 5.498, 5.726], [7.769, 6.85, 10.458], [3.447, 0.871, 8.612], [8.036, 1.69, 11.992], [0.651, 9.844, 9.766], [5.892, 3.008, 11.372], [10.011, 6.398, 11.723], [7.42, 2.819, 6.43], [1.883, 1.278, 8.428], [4.846, 4.646, 13.131], [0.444, 3.66, 5.62], [4.423, 2.023, 8.047], [1.805, 4.212, 6.352], [0.62, 0.262, 8.428], [5.906, 0.803, 14.158], [3.784, 10.035, 7.75], [9.432, 7.019, 6.129], [6.34, 7.835, 6.596], [4.222, 8.542, 12.356], [9.557, 5.032, 9.559], [6.532, 6.838, 9.43], [2.325, 6.599, 12.162], [8.34, 2.939, 5.022], [7.462, 1.465, 7.363], [2.782, 4.455, 14.685], [3.675, 0.747, 10.218], [4.544, 3.767, 11.805], [8.824, 5.668, 10.866], [2.724, 8.078, 12.719], [3.541, 6.37, 6.775], [8.438, 3.956, 7.106], [7.816, 0.095, 9.863], [2.795, 9.296, 5.452], [7.493, 2.974, 11.15], [5.598, 9.187, 6.032], [9.571, 10.073, 11.82], [0.24, 7.899, 5.586], [0.629, 10.084, 11.374], [7.781, 3.125, 22.96], [0.404, 5.778, 14.974], [2.252, 6.626, 20.843], [5.742, 1.723, 17.498], [7.78, 10.126, 22.96], [3.942, 1.371, 23.457], [0.274, 1.134, 17.203], [1.277, 6.62, 24.552], [7.824, 1.373, 24.917], [10.309, 6.622, 23.158], [10.308, 3.122, 23.16], [7.632, 3.146, 20.897], [2.572, 4.871, 24.928], [1.277, 3.12, 24.553], [1.076, 8.36, 21.029], [3.127, 1.492, 17.741], [8.882, 1.397, 21.314], [7.824, 4.872, 24.915], [6.532, 3.119, 24.547], [3.644, 8.396, 21.266], [9.194, 4.871, 23.444], [2.347, 3.11, 20.824], [4.895, 5.014, 19.674], [7.413, 10.178, 20.762], [0.131, 1.37, 24.973], [6.367, 1.651, 20.512], [2.64, 9.493, 16.373], [5.385, 1.37, 24.978], [3.669, 4.916, 21.354], [9.539, 3.788, 14.582], [1.278, 10.119, 24.553], [0.13, 4.872, 24.974], [2.531, 6.624, 22.971], [6.412, 4.772, 20.978], [10.224, 4.832, 19.6], [8.957, 4.876, 21.297], [4.658, 1.194, 19.262], [10.307, 10.12, 23.161], [8.887, 10.153, 19.389], [3.652, 1.243, 21.171], [5.055, 10.12, 23.165], [6.531, 6.619, 24.546], [2.572, 1.374, 24.929], [5.384, 8.369, 24.978], [4.915, 8.292, 19.512], [9.194, 1.371, 23.445], [5.116, 3.568, 15.545], [2.529, 3.125, 22.969], [7.782, 6.624, 22.96], [7.529, 6.668, 20.83], [0.898, 10.202, 19.255], [2.572, 8.373, 24.926], [3.944, 8.37, 23.455], [8.884, 8.388, 21.307], [10.09, 8.369, 19.619], [5.384, 4.87, 24.978], [7.824, 8.372, 24.914], [8.102, 2.455, 16.487], [2.237, 10.091, 20.92], [10.156, 1.433, 19.655], [0.13, 8.369, 24.974], [5.055, 3.12, 23.165], [6.249, 4.167, 18.185], [6.531, 10.119, 24.547], [9.195, 8.37, 23.444], [9.181, 6.964, 16.14], [5.924, 10.07, 19.305], [6.404, 8.403, 21.059], [5.056, 6.619, 23.163], [3.942, 4.87, 23.456], [2.529, 10.126, 22.97], [6.121, 6.654, 19.333], [6.446, 3.154, 16.768], [1.962, 0.131, 17.608], [8.929, 6.653, 19.391], [4.627, 6.184, 15.367], [1.027, 4.445, 12.23], [9.849, 1.939, 15.641], [4.688, 8.167, 17.478], [9.339, 0.615, 14.68], [10.421, 5.021, 17.493], [3.852, 7.906, 15.843], [3.807, 0.426, 12.831], [0.902, 6.601, 19.162], [5.347, 9.947, 13.299], [1.105, 1.356, 21.122], [0.492, 6.665, 16.96], [2.63, 7.972, 14.315], [1.046, 2.401, 14.737], [0.154, 8.338, 17.544], [8.898, 3.111, 19.329], [8.756, 5.575, 15.034], [1.03, 4.167, 14.098], [6.862, 9.773, 12.184], [1.179, 4.879, 21.049], [3.948, 3.205, 19.485], [3.346, 9.961, 19.162], [5.171, 8.902, 14.787], [8.11, 6.303, 13.67], [3.596, 6.547, 19.375], [0.922, 3.083, 19.342], [7.384, 4.81, 15.843]]}, "structure_after_r2SCAN": {"cell_angstrom": [10.5, 10.5, 30.0], "elements": "O O O O O O Si O Si Si Si O O O O O Si Si Si O O O O O O Si Si Si O O O Si O O O O Si O O O O Si O O O O Si Si O O Si Si O O Si O O O O O Si Si Si Si O O O Si O O O Si O O Hf O O Hf O Hf O O O Hf O Hf O O O O Hf O Hf Hf Hf Hf O O O O O O Hf O O O Hf O Hf O O O O Hf O O Hf Hf O O O Hf O O Hf O Hf O O O Hf Hf O O O Hf Hf O O O O Hf O O Mo Ta O O O Ta O O O Ta O O Mo O Mo O O O O Mo Ta O O O O O O O O O", "tags": "101110011011010001010010011000100001011110010000100011110011111001010101211122122221221112212111211211222111121122221212211221122111221221112221111111111111111111111111111111", "positions_angstrom": [[7.87, 2.656, 9.61], [5.072, 6.774, 6.32], [6.229, 5.239, 8.999], [8.113, 4.375, 11.593], [1.464, 8.906, 12.056], [7.881, 7.636, 5.982], [1.552, 8.604, 6.325], [2.2, 6.733, 16.608], [4.638, 5.496, 9.387], [4.148, 9.952, 6.157], [8.078, 0.111, 11.485], [4.976, 7.014, 9.941], [2.979, 3.093, 6.227], [3.317, 2.703, 12.031], [3.766, 5.393, 8.049], [9.77, 1.144, 8.414], [4.413, 2.364, 6.458], [4.33, 4.737, 14.628], [8.202, 1.289, 8.818], [4.004, 4.584, 10.522], [1.189, 4.68, 7.809], [5.832, 3.13, 6.15], [1.405, 0.951, 11.658], [2.469, 7.542, 7.189], [9.342, 5.638, 5.261], [1.04, 5.897, 11.452], [3.016, 1.164, 11.646], [9.357, 4.074, 5.708], [6.7, 7.83, 8.174], [0.802, 9.751, 7.188], [1.272, 6.174, 9.855], [0.252, 5.694, 8.67], [4.373, 0.968, 5.61], [9.897, 6.681, 7.669], [2.63, 5.498, 5.726], [7.762, 6.828, 10.453], [3.447, 0.871, 8.612], [8.028, 1.664, 11.985], [0.639, 9.827, 9.746], [5.884, 2.97, 11.368], [9.994, 6.366, 11.73], [7.42, 2.819, 6.43], [1.883, 1.278, 8.428], [4.814, 4.629, 13.093], [0.444, 3.66, 5.62], [4.423, 2.023, 8.047], [1.805, 4.212, 6.352], [0.62, 0.262, 8.428], [5.848, 0.775, 14.081], [3.784, 10.035, 7.75], [9.432, 7.019, 6.129], [6.34, 7.835, 6.596], [4.209, 8.489, 12.296], [9.559, 5.02, 9.553], [6.531, 6.823, 9.418], [2.312, 6.542, 12.171], [8.34, 2.939, 5.022], [7.462, 1.465, 7.363], [2.751, 4.376, 14.66], [3.673, 0.728, 10.214], [4.53, 3.728, 11.781], [8.814, 5.645, 10.858], [2.705, 8.046, 12.665], [3.541, 6.37, 6.775], [8.438, 3.956, 7.106], [7.812, 0.089, 9.85], [2.795, 9.296, 5.452], [7.483, 2.951, 11.147], [5.598, 9.187, 6.032], [9.557, 10.044, 11.804], [0.24, 7.899, 5.586], [0.611, 10.052, 11.35], [7.598, 3.125, 22.868], [0.391, 5.751, 14.956], [2.102, 6.62, 20.751], [5.624, 1.702, 17.433], [7.597, 10.126, 22.868], [3.759, 1.372, 23.365], [0.139, 1.083, 17.142], [1.094, 6.62, 24.46], [7.642, 1.374, 24.825], [10.126, 6.622, 23.066], [10.125, 3.122, 23.068], [7.464, 3.148, 20.796], [2.389, 4.871, 24.836], [1.094, 3.12, 24.46], [0.916, 8.346, 20.928], [2.961, 1.468, 17.672], [8.71, 1.399, 21.215], [7.641, 4.873, 24.823], [6.348, 3.12, 24.455], [3.478, 8.399, 21.186], [9.011, 4.872, 23.352], [2.186, 3.111, 20.728], [4.759, 4.993, 19.611], [7.263, 10.178, 20.666], [-0.052, 1.371, 24.881], [6.203, 1.66, 20.411], [2.606, 9.472, 16.311], [5.202, 1.37, 24.886], [3.495, 4.911, 21.264], [9.488, 3.779, 14.607], [1.094, 10.12, 24.461], [-0.053, 4.872, 24.882], [2.348, 6.624, 22.879], [6.24, 4.771, 20.941], [10.065, 4.822, 19.494], [8.788, 4.88, 21.193], [4.501, 1.186, 19.164], [10.124, 10.121, 23.069], [8.735, 10.147, 19.291], [3.485, 1.233, 21.076], [4.872, 10.121, 23.073], [6.348, 6.62, 24.454], [2.389, 1.374, 24.837], [5.201, 8.37, 24.886], [4.782, 8.276, 19.442], [9.012, 1.371, 23.353], [5.134, 3.58, 15.496], [2.346, 3.126, 22.877], [7.599, 6.625, 22.868], [7.394, 6.662, 20.737], [0.747, 10.216, 19.204], [2.389, 8.373, 24.834], [3.761, 8.371, 23.363], [8.728, 8.399, 21.207], [9.948, 8.388, 19.518], [5.201, 4.871, 24.886], [7.64, 8.372, 24.822], [8.015, 2.381, 16.439], [2.08, 10.088, 20.838], [10.015, 1.434, 19.565], [-0.053, 8.37, 24.882], [4.872, 3.121, 23.073], [6.183, 4.088, 18.231], [6.348, 10.12, 24.455], [9.012, 8.371, 23.352], [9.207, 7.033, 16.073], [5.764, 10.07, 19.236], [6.258, 8.396, 20.97], [4.873, 6.62, 23.071], [3.759, 4.87, 23.364], [2.346, 10.127, 22.878], [5.989, 6.629, 19.259], [6.398, 3.131, 16.762], [1.846, 0.064, 17.543], [8.806, 6.663, 19.294], [4.566, 6.16, 15.313], [0.996, 4.4, 12.208], [9.765, 1.87, 15.561], [4.621, 8.157, 17.416], [9.242, 0.562, 14.591], [10.317, 5.023, 17.409], [3.812, 7.893, 15.772], [3.746, 0.334, 12.814], [0.778, 6.593, 19.041], [5.33, 9.892, 13.246], [0.938, 1.364, 21.047], [0.474, 6.674, 16.935], [2.593, 7.998, 14.261], [0.963, 2.34, 14.68], [0.189, 8.385, 17.484], [8.757, 3.114, 19.241], [8.732, 5.556, 15.1], [0.986, 4.126, 14.081], [6.855, 9.729, 12.142], [1.008, 4.885, 20.944], [3.797, 3.195, 19.409], [3.188, 9.923, 19.069], [5.179, 8.848, 14.737], [8.027, 6.178, 13.714], [3.462, 6.538, 19.302], [0.784, 3.08, 19.243], [7.406, 4.834, 16.016]]}, "run_times": ["melt and quench of 2 cells with the learned potential PET-MAD, 64 runs (174 atoms): 3,138 to 5,772 s each on 4 vCPUs (AMD EPYC, Intel Xeon).", "r²SCAN relaxation, 128 runs (174 atoms): 139 to 947 s each on 16 vCPUs (AMD EPYC, Intel Xeon).", "HSE06 single point, 4 runs (174 atoms): 534 to 1,585 s each on 16 vCPUs (AMD EPYC, Intel Xeon)."]}